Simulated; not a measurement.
{"material": "amorphous P₀.₇Lu₀.₃O₂.₂ on GaN", "family": "amorphous insulators on GaN and silicon carbide", "design": {"channel": "GaN", "host": "P", "guest": "Lu", "share": 0.3, "nitrogen": 0}, "what": "one cell of amorphous P₀.₇Lu₀.₃O₂.₂", "formula": "Lu10O75P24", "method": "Quenched from the melt with the learned potential PET-MAD, which also gave the vibrations, and relaxed with its cell in r²SCAN (our DFT code). The gap with vibrations is from one snapshot, so its difference from the gap at rest is noisy. A gap is at Γ. It passes over one filled level for every 20 anions, and up to as many empty ones that are spread over fewer than ten atoms. The optical permittivity is from r²SCAN in VASP.", "check_against_measurements": {"summary": "Barriers for holes were compared with 18 photoemission values from three groups, mostly of simple oxides on GaN. A change of insulator within one group's values was 0.63 eV off, against 1.03 eV for predicting no change, but among the metal oxides alone it was hardly better than predicting no change. Barriers for electrons failed the same check (1.6 eV off, no better than no change), and oxynitrides, the interface's own dipole and the other properties are unchecked.", "properties": {"barrier for holes": {"bar": "missed, with an error in a change of 0.63 eV, where 0.5 was allowed and predicting no change gives 1.03", "least_change_taken_as_resolved": "0.65 eV"}}, "failed": {"barrier for electrons": "an error in a change of 1.63 eV, against a bar of 0.50 and 1.60 for predicting no change"}}, "known_limit": "Against 12 measured cases on GaN and SiC, ten of this method's conduction edges were within about 0.8 eV, as often high as low. MgO's was about 3 eV too low, and that of an oxide of Al and Ti 1.5 eV too high. So a change in the barrier for electrons between insulators was no better than predicting none.", "caveats": ["By our own rule, a cell is partly crystallised if its cations' strongest Bragg peak is over half a perfect crystal's. Glassy ones have 0.15 to 0.4 of it, and some lie between.", "The hybrid's gaps of these glasses can miss those of real films by about 2 eV either way. Silica's is 9.9 eV against a measured 8.9 (Afanas'ev and Stesmans, 2000), and MgO's barriers on GaN are 2.3 eV for holes and 0.1 for electrons, against a measured 1.2 and 2.8 (Supardan and colleagues, 2019)."], "quench_ps": 13.8, "partly_crystallised": false, "density_g_cm3": 3.498, "optical_permittivity_zz": 2.233, "gap_ev": {"r2scan": 5.297, "hse06": 6.443, "dielectric_dependent_pbe0": 9.249, "dielectric_dependent_pbe0_with_vibrations": 8.964}, "cations": {"Lu": {"anions_around": 5.9, "median_bond_angstrom": 2.205}, "P": {"anions_around": 4.0, "median_bond_angstrom": 1.525}}, "largest_force_left_ev_angstrom": 0.041, "structure_from_learned_potential": {"lattice_angstrom": [[12.021, 0.0, 0.0], [0.0, 12.021, 0.0], [0.0, 0.0, 12.021]], "sites_fractional": [["P", 0.6899, 0.7016, 0.0746], ["O", 0.8942, 0.8421, 0.75], ["O", 0.1813, 0.4209, 0.5468], ["P", 0.8604, 0.4755, 0.2879], ["P", 0.3678, 0.952, 0.1998], ["O", 0.321, 0.1323, 0.7123], ["O", 0.2002, 0.4769, 0.8655], ["P", 0.8947, 0.3257, 0.8877], ["P", 0.9277, 0.7229, 0.8009], ["O", 0.9662, 0.1613, 0.4593], ["Lu", 0.182, 0.938, 0.5492], ["O", 0.0115, 0.3952, 0.8883], ["O", 0.7753, 0.2103, 0.4993], ["P", 0.4379, 0.9788, 0.4347], ["P", 0.5005, 0.2097, 0.4853], ["Lu", 0.6777, 0.3567, 0.5007], ["O", 0.685, 0.1321, 0.0761], ["O", 0.5854, 0.5513, 0.3466], ["P", 0.0895, 0.1986, 0.2006], ["O", 0.17, 0.8812, 0.933], ["O", 0.5577, 0.8164, 0.7926], ["O", 0.652, 0.7418, 0.9578], ["O", 0.5572, 0.2768, 0.3943], ["P", 0.1117, 0.77, 0.972], ["O", 0.6684, 0.7204, 0.4113], ["O", 0.7888, 0.7737, 0.1123], ["Lu", 0.3081, 0.6146, 0.8211], ["O", 0.1746, 0.2968, 0.9659], ["O", 0.457, 0.1425, 0.8777], ["O", 0.0418, 0.741, 0.863], ["O", 0.9475, 0.5659, 0.0527], ["O", 0.7366, 0.5828, 0.0469], ["O", 0.6476, 0.9244, 0.6415], ["O", 0.8296, 0.1502, 0.3006], ["P", 0.836, 0.1331, 0.4242], ["O", 0.821, 0.4245, 0.9551], ["O", 0.3557, 0.9684, 0.5277], ["O", 0.8222, 0.3863, 0.3625], ["O", 0.3619, 0.5278, 0.5316], ["P", 0.5291, 0.7833, 0.918], ["O", 0.2063, 0.2321, 0.153], ["O", 0.06, 0.08, 0.1693], ["O", 0.9181, 0.8207, 0.2728], ["O", 0.9805, 0.5093, 0.2762], ["P", 0.2387, 0.8987, 0.8196], ["O", 0.3448, 0.6704, 0.3396], ["O", 0.364, 0.334, 0.0566], ["O", 0.5129, 0.8766, 0.4211], ["O", 0.5506, 0.4559, 0.5833], ["Lu", 0.8425, 0.1461, 0.1222], ["O", 0.1476, 0.2985, 0.7601], ["O", 0.9027, 0.2318, 0.9689], ["Lu", 0.257, 0.2693, 0.6146], ["O", 0.4355, 0.847, 0.2058], ["O", 0.6466, 0.0005, 0.8463], ["P", 0.8209, 0.8702, 0.2091], ["O", 0.5631, 0.2273, 0.592], ["O", 0.7172, 0.8906, 0.2754], ["O", 0.1881, 0.6731, 0.9911], ["O", 0.3221, 0.9887, 0.8629], ["O", 0.8246, 0.7877, 0.5535], ["O", 0.2922, 0.7908, 0.7906], ["P", 0.441, 0.4791, 0.6341], ["O", 0.0202, 0.8623, 0.5752], ["O", 0.1831, 0.5997, 0.4479], ["O", 0.8665, 0.9646, 0.1378], ["O", 0.1559, 0.1272, 0.5271], ["O", 0.2155, 0.8058, 0.4373], ["P", 0.0814, 0.1196, 0.4255], ["P", 0.1379, 0.3687, 0.8612], ["P", 0.691, 0.5947, 0.3998], ["P", 0.2315, 0.5348, 0.5538], ["O", 0.1251, 0.1982, 0.3315], ["O", 0.0431, 0.7971, 0.072], ["Lu", 0.6999, 0.8894, 0.4701], ["P", 0.8402, 0.504, 0.0519], ["O", 0.8458, 0.6598, 0.8622], ["Lu", 0.5098, 0.723, 0.3079], ["O", 0.5048, 0.885, 0.9837], ["Lu", 0.0929, 0.5771, 0.1548], ["O", 0.375, 0.2197, 0.4881], ["O", 0.8223, 0.0121, 0.457], ["O", 0.3755, 0.381, 0.6792], ["Lu", 0.5522, 0.0622, 0.0083], ["O", 0.1891, 0.4386, 0.1216], ["O", 0.7903, 0.5871, 0.3047], ["P", 0.3962, 0.0776, 0.7924], ["O", 0.5234, 0.0752, 0.4522], ["O", 0.1491, 0.7036, 0.2705], ["O", 0.735, 0.5361, 0.4996], ["O", 0.9971, 0.2762, 0.1777], ["O", 0.4427, 0.5709, 0.721], ["O", 0.3707, 0.0049, 0.3265], ["O", 0.4752, 0.9963, 0.7248], ["P", 0.9249, 0.8011, 0.6226], ["O", 0.2445, 0.9279, 0.1843], ["O", 0.4156, 0.0408, 0.1263], ["O", 0.8484, 0.3162, 0.7766], ["P", 0.594, 0.9406, 0.7521], ["P", 0.2447, 0.3345, 0.0741], ["Lu", 0.0725, 0.9069, 0.2214], ["O", 0.5975, 0.691, 0.1539], ["O", 0.0856, 0.9983, 0.3879], ["O", 0.214, 0.6015, 0.6583], ["O", 0.4506, 0.6877, 0.9212], ["O", 0.8213, 0.4368, 0.1616], ["O", 0.1672, 0.9448, 0.7293], ["O", 0.9637, 0.6827, 0.6788], ["P", 0.2277, 0.6996, 0.372]]}, "structure_after_r2scan": {"lattice_angstrom": [[12.192, -0.326, 0.112], [-0.326, 12.149, -0.319], [0.112, -0.319, 11.852]], "sites_fractional": [["P", 0.6911, 0.6981, 0.059], ["O", 0.8817, 0.8402, 0.7526], ["O", 0.188, 0.3974, 0.5536], ["P", 0.8398, 0.4823, 0.2657], ["P", 0.3593, 0.9364, 0.1994], ["O", 0.3369, 0.1357, 0.7305], ["O", 0.2118, 0.4664, 0.8701], ["P", 0.9038, 0.3168, 0.8855], ["P", 0.9231, 0.7217, 0.783], ["O", 0.9695, 0.1438, 0.4897], ["Lu", 0.1829, 0.9373, 0.5474], ["O", 0.0211, 0.3871, 0.8968], ["O", 0.8002, 0.2446, 0.4979], ["P", 0.4355, 0.9689, 0.4352], ["P", 0.504, 0.2035, 0.4795], ["Lu", 0.6766, 0.3622, 0.4868], ["O", 0.6943, 0.1233, 0.1014], ["O", 0.5667, 0.5523, 0.3349], ["P", 0.0892, 0.2178, 0.2144], ["O", 0.1699, 0.8795, 0.9285], ["O", 0.549, 0.8218, 0.7961], ["O", 0.6525, 0.7336, 0.9421], ["O", 0.5568, 0.267, 0.3835], ["P", 0.1086, 0.767, 0.9589], ["O", 0.6588, 0.7223, 0.3998], ["O", 0.7914, 0.7751, 0.0953], ["Lu", 0.3093, 0.6122, 0.8219], ["O", 0.178, 0.3007, 0.9833], ["O", 0.4678, 0.1409, 0.8988], ["O", 0.0313, 0.7467, 0.8533], ["O", 0.9403, 0.5756, 0.0361], ["O", 0.734, 0.581, 0.0233], ["O", 0.6458, 0.9209, 0.6439], ["O", 0.8599, 0.1418, 0.3138], ["P", 0.8437, 0.1441, 0.4403], ["O", 0.8257, 0.4227, 0.9284], ["O", 0.3605, 0.9592, 0.5359], ["O", 0.7971, 0.3907, 0.3336], ["O", 0.3643, 0.5123, 0.5329], ["P", 0.533, 0.7835, 0.9217], ["O", 0.2048, 0.2701, 0.1816], ["O", 0.0715, 0.101, 0.1632], ["O", 0.9239, 0.818, 0.2586], ["O", 0.9581, 0.5231, 0.2647], ["P", 0.2478, 0.895, 0.8181], ["O", 0.3448, 0.6798, 0.3704], ["O", 0.3567, 0.3771, 0.0789], ["O", 0.5119, 0.8736, 0.4129], ["O", 0.5508, 0.4528, 0.58], ["Lu", 0.853, 0.148, 0.1322], ["O", 0.154, 0.2784, 0.7746], ["O", 0.8962, 0.2389, 0.9795], ["Lu", 0.2674, 0.2593, 0.6284], ["O", 0.4125, 0.8273, 0.1977], ["O", 0.6498, 0.0035, 0.8528], ["P", 0.8297, 0.867, 0.2002], ["O", 0.5738, 0.2266, 0.5818], ["O", 0.7305, 0.8909, 0.2713], ["O", 0.1802, 0.6717, 0.9652], ["O", 0.3313, 0.9854, 0.8704], ["O", 0.8249, 0.8041, 0.5428], ["O", 0.2968, 0.7879, 0.7887], ["P", 0.4447, 0.4791, 0.6353], ["O", 0.0091, 0.901, 0.5866], ["O", 0.1881, 0.5707, 0.4522], ["O", 0.8835, 0.9634, 0.1353], ["O", 0.1626, 0.1232, 0.5295], ["O", 0.1934, 0.7785, 0.4744], ["P", 0.0804, 0.1173, 0.4347], ["P", 0.1456, 0.3595, 0.8724], ["P", 0.6742, 0.5976, 0.3842], ["P", 0.2358, 0.5137, 0.5576], ["O", 0.1115, 0.2067, 0.3477], ["O", 0.0493, 0.788, 0.0694], ["Lu", 0.6951, 0.891, 0.4666], ["P", 0.836, 0.5073, 0.028], ["O", 0.8465, 0.6417, 0.8309], ["Lu", 0.4994, 0.7177, 0.2978], ["O", 0.5277, 0.8812, 0.0019], ["Lu", 0.0775, 0.5968, 0.1518], ["O", 0.3811, 0.2108, 0.4936], ["O", 0.7911, 0.0371, 0.4784], ["O", 0.3812, 0.3837, 0.6894], ["Lu", 0.5613, 0.0586, 0.0231], ["O", 0.1718, 0.4621, 0.1249], ["O", 0.7685, 0.588, 0.2825], ["P", 0.4067, 0.079, 0.8065], ["O", 0.5192, 0.0703, 0.4417], ["O", 0.1565, 0.6847, 0.2872], ["O", 0.7214, 0.5447, 0.4813], ["O", 0.9961, 0.2863, 0.1935], ["O", 0.4488, 0.5786, 0.7183], ["O", 0.3565, 0.9798, 0.3339], ["O", 0.483, 0.0016, 0.7309], ["P", 0.9194, 0.8217, 0.6187], ["O", 0.2371, 0.9237, 0.1753], ["O", 0.4214, 0.0267, 0.1395], ["O", 0.8752, 0.2855, 0.7698], ["P", 0.5936, 0.9424, 0.7566], ["P", 0.2384, 0.3628, 0.0913], ["Lu", 0.0647, 0.9298, 0.2028], ["O", 0.6013, 0.6909, 0.1431], ["O", 0.0846, 0.0011, 0.3792], ["O", 0.2171, 0.5844, 0.6638], ["O", 0.4461, 0.6938, 0.9273], ["O", 0.8117, 0.4404, 0.1355], ["O", 0.1837, 0.941, 0.7276], ["O", 0.9659, 0.7038, 0.6546], ["P", 0.2236, 0.6837, 0.3939]]}, "run_times": ["r²SCAN and HSE06 on the channel's crystal in our DFT code (4 atoms): 11 s on 16 vCPUs (Intel Xeon).", "melt, quench and vibrations of the glass with PET-MAD, 6 runs (109 atoms): 2,898 to 3,067 s each on 4 vCPUs (AMD EPYC).", "r²SCAN relaxation of the glass in our DFT code, 6 runs (109 atoms): 310 to 985 s each on 16 vCPUs (Intel Xeon).", "levels of the glass in our DFT code, once with HSE06 and twice with dielectric-dependent PBE0, 6 runs (109 atoms): 480 to 812 s each on 16 vCPUs (Intel Xeon).", "melt and quench of the insulator on the channel with PET-MAD, 10 runs (292 atoms): 722 to 2,071 s each on 16 vCPUs (AMD EPYC, Intel Xeon).", "r²SCAN relaxation of the stack in our DFT code, 10 runs (382 atoms): 522 to 1,397 s each on 16 vCPUs (Intel Xeon)."]}